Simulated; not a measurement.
{"material": "Hf0.5Zr0.5O2 with In on 12.5% of the cation sites and Ta on 12.5% of the cation sites, stress-free", "series": ["Hf0.5Zr0.5O2 with 4 X on cation sites and 4 Ta on cation sites, in a cell of 32 formula units, stress-free: the element X changes", "Hf0.5Zr0.5O2 with n In on cation sites and n Ta on cation sites, in a cell of 32 formula units, stress-free: the number n changes", "Fluorite oxides with 4 In on cation sites and 4 Ta on cation sites, in a cell of 32 formula units, stress-free: the host changes"], "method": "Plane-wave PAW DFT in our DFT code, with static nuclei, in a neutral periodic cell of 32 formula units, Hf12Zr12In4Ta4O64. Structures were searched with the learned potential PET-MAD, which also proposed the steps, and relaxed on r²SCAN+rVV10's forces at the k-point (¼, ¼, ¼). Values in r²SCAN, PBEsol and LDA are each relaxed again in that functional, on its own lattice, and HSE06's are single points on the r²SCAN+rVV10 structures. Energies, gaps and charges are taken on four k-points that include Γ, after a search for lower electronic states, which also tries spin in the main method, and in the others if the gap is narrow. A gap is between the last filled and the first empty level there, a defect's included. The smooth cutoff is centred at 570 eV, or 510 eV in HSE06. The cell's edges are free and its angles held. The polar phase's long axis is a, its polar and spacer layers alternate along b, and its polar axis is c. Space groups are those of the pure oxides. The starting state was tested for a plateau by relaxing its atoms further, towards 0.001 eV/Å, and then its cell if they moved, and any fall of over 0.5 meV per formula unit was kept. The reversed states and any minimum on a route weren't tested so. The cations are in one fixed quasi-random arrangement. Coordinations are Hoppe's effective ones, with their weighted bond lengths. The dopants' and vacancies' sites aren't searched again in the reversed state, so it can differ in energy. Uniform reversal is a climbing elastic band on which the rows of anions along c are held in step, as is the ions' net shift along a and b. The atoms are otherwise free. A barrier is its top over the starting state. That top wasn't tested for a second unstable direction, so a lower way may lie beside it. The polarisation is half the charge that a reversal moves along c, by Berry phases. Those phases, and the images' and the reversed state's energies, are at (¼, ¼, ¼). The steepest slope is the field along c at which the band's own path would run downhill throughout. Nothing is relaxed in a field, so it only estimates the intrinsic coercive field. Real films switch by nuclei and moving walls, at lower fields. The free path holds no atoms, and its barrier depends on the cell's size. It was searched with PET-MAD, on which its way between the saddles rests. The other methods have only the saddle that is highest in the main one.", "known_errors": ["The checks against measurements give mean differences, for r²SCAN+rVV10 unless another method is named. Our marks were set beforehand. A value's is in brackets, and changes between compositions or stresses have to be within 50% of their size, with 80% going the right way.", "The polarisation by the tetragonal route, against spontaneous ones inferred from Y-doped HfO2 films: 12% off on 3 values (mark 20%). This met our marks.", "That polarisation, against √3 times the remanent one of (111) HfO2 films with Ce, Y or Zr: 2.1 times as large on 5 values (mark 20%); the changes are 46% off; 2 of 2 go the right way. This missed our marks. A remanent value counts only the part of a film that is polar and switches.", "The steepest slope of a uniform reversal's energy against its polarisation, on the route where it's least, against the coercive fields along c of (111) HfO2 films with Ce, Y or Zr: 7.7 times as large on 5 values (mark 50%). This missed our marks. Films switch by nuclei and moving walls.", "Barriers have no measured values. Other dopants weren't checked, nor the effects of vacancies or strain.", "VASP's r²SCAN+rVV10 differs by 4% on 22 barriers (of 74 meV per formula unit on average).", "In undoped crystals, on 24 barriers (of 106 meV per formula unit on average), the differences from the RPA are 5% for r²SCAN+rVV10, 7% for r²SCAN, 5% for PBEsol, 9% for LDA and 12% for HSE06.", "The free path is searched twice, the second time harder, and the lower sound one is kept. ", "Our DFT code warns that the Berry phases' mesh is coarse, but 2×2×4 k-points changed 15 polarisations by 0.3% at most.", "Another quasi-random arrangement of the dopants changed 48 uniform barriers by 11% on average, and 37 meV per formula unit at most."], "starting_state": {"r²SCAN+rVV10": {"a_b_c_A": [5.251, 5.024, 5.062], "volume_per_cation_site_A3": 33.38, "by_element": {"In": {"coordination": 6.5, "bond_A": 2.192, "bader_charge_e": 2.03}, "Hf": {"coordination": 6.7, "bond_A": 2.131, "bader_charge_e": 2.73}, "Zr": {"coordination": 6.7, "bond_A": 2.142, "bader_charge_e": 2.69}, "Ta": {"coordination": 6.5, "bond_A": 2.04, "bader_charge_e": 3.04}, "O": {"coordination": 3.3, "bond_A": 2.125, "bader_charge_e": -1.33}}, "mean_anion_shifts_from_fluorite_A": {"tetragonal_along_a": 0.362, "polar_along_c": 0.283, "antipolar_along_c": 0.288}}, "gap_eV": {"r²SCAN+rVV10": 4.1, "HSE06": 5.23}}, "uniform_reversal": {"by the tetragonal structure": {"motion": "The threefold oxygens go back through their fluorite sites, and the same layers end polar.", "barrier_meV_per_formula_unit": {"r²SCAN+rVV10": 60.5, "r²SCAN": 55.8, "PBEsol": 56.7, "LDA": 58.4, "HSE06": 55.8}, "polarisation_uC_per_cm2": {"r²SCAN+rVV10": 53.0, "r²SCAN": 50.2, "PBEsol": 53.1, "LDA": 55.9}, "steepest_slope_as_a_field_there_and_back_MV_per_cm": {"r²SCAN+rVV10": [13.1, 12.5], "r²SCAN": [12.0, 11.7], "PBEsol": [12.7, 12.2], "LDA": [13.6, 12.7]}, "reversed_state's_energy_meV_per_formula_unit": {"r²SCAN+rVV10": -0.9, "r²SCAN": -0.8, "PBEsol": -0.6, "LDA": -0.7}, "r²SCAN+rVV10": {"band": "It began as a straight one by the undistorted tetragonal structure, since a band by way of the relaxed tetragonal minimum was higher.", "anions'_mean_travel_against_the_cations_A": 0.564, "effective_charge_of_an_anion_over_that_travel_e": -1.96, "images": {"charge_switched_uC_per_cm2": [0.0, 7.6, 14.9, 22.1, 29.3, 36.8, 51.6, 64.3, 74.9, 83.6, 91.3, 98.7, 106.0], "energy_meV_per_formula_unit": [0.0, 7.2, 24.6, 43.9, 56.7, 60.4, 56.7, 57.5, 54.9, 42.4, 23.4, 6.3, -0.9], "largest_force_left_eV_per_A": 0.04}}, "top": {"r²SCAN+rVV10": {"a_b_c_A": [5.253, 5.065, 5.059], "volume_per_cation_site_A3": 33.65, "by_element": {"In": {"coordination": 6.0, "bond_A": 2.181, "bader_charge_e": 2.03}, "Hf": {"coordination": 6.2, "bond_A": 2.117, "bader_charge_e": 2.73}, "Zr": {"coordination": 6.4, "bond_A": 2.139, "bader_charge_e": 2.7}, "Ta": {"coordination": 5.1, "bond_A": 1.976, "bader_charge_e": 3.02}, "O": {"coordination": 3.0, "bond_A": 2.108, "bader_charge_e": -1.33}}, "mean_anion_shifts_from_fluorite_A": {"tetragonal_along_a": 0.319, "polar_along_c": 0.081, "antipolar_along_c": 0.073}}, "gap_eV": {"r²SCAN+rVV10": 4.26, "HSE06": 5.39}}}, "with the layers changing roles": {"motion": "The spacer layers turn polar as the polar ones turn into spacers. Halfway is the Pbcn structure, or the tetragonal one where the antipolar shift vanishes.", "barrier_meV_per_formula_unit": {"r²SCAN+rVV10": 61.1, "PBEsol": 59.5, "HSE06": 25.2}, "HSE06_along_the_band": {"about": "The r²SCAN+rVV10 top is image 8, where the start is 0. HSE06 was run on each inner image whose r²SCAN+rVV10 energy over the start is positive and exceeds 80% of HSE06's at that top, and its highest counts as its top. Its own path wasn't relaxed.", "energy_by_image_meV_per_formula_unit": {"2": 15.1, "3": 19.4, "4": 12.7, "5": -12.5, "6": -30.0, "7": -6.9, "8": 19.8, "9": 25.2, "10": 17.7}}, "polarisation_uC_per_cm2": {"r²SCAN+rVV10": 53.5, "r²SCAN": 50.7, "PBEsol": 53.6, "LDA": 56.3}, "steepest_slope_as_a_field_there_and_back_MV_per_cm": {"r²SCAN+rVV10": [11.0], "r²SCAN": [16.9, 12.2], "PBEsol": [11.5, 11.3]}, "reversed_state's_energy_meV_per_formula_unit": {"r²SCAN+rVV10": -1.5, "r²SCAN": -0.8, "PBEsol": -1.4, "LDA": -1.8}, "no_field": "In LDA the band takes another way, or is too irregular for one.", "antipolar_shift_near_halfway_A": {"r²SCAN+rVV10": 0.39, "r²SCAN": 0.4, "PBEsol": 0.39, "LDA": 0.0}, "r²SCAN+rVV10": {"anions'_mean_travel_against_the_cations_A": 0.571, "effective_charge_of_an_anion_over_that_travel_e": -1.95, "images": {"charge_switched_uC_per_cm2": [0.0, 10.2, 20.8, 30.1, 37.6, 46.9, 52.9, 58.1, 67.7, 76.3, 85.7, 96.8, 107.0], "energy_meV_per_formula_unit": [0.0, 11.5, 35.1, 51.5, 56.1, 48.4, 41.3, 51.8, 61.1, 54.6, 35.8, 10.0, -1.5], "largest_force_left_eV_per_A": 0.06}}, "top": {"r²SCAN+rVV10": {"a_b_c_A": [5.508, 5.003, 5.122], "volume_per_cation_site_A3": 35.29, "by_element": {"In": {"coordination": 5.8, "bond_A": 2.163, "bader_charge_e": 2.02}, "Hf": {"coordination": 5.7, "bond_A": 2.083, "bader_charge_e": 2.73}, "Zr": {"coordination": 5.8, "bond_A": 2.098, "bader_charge_e": 2.7}, "Ta": {"coordination": 5.6, "bond_A": 1.992, "bader_charge_e": 3.04}, "O": {"coordination": 2.8, "bond_A": 2.082, "bader_charge_e": -1.33}}, "mean_anion_shifts_from_fluorite_A": {"tetragonal_along_a": 0.477, "polar_along_c": -0.088, "antipolar_along_c": 0.303}}, "gap_eV": {"r²SCAN+rVV10": 4.47, "HSE06": 5.59}}}, "across the cation planes": {"motion": "The threefold oxygens go on through a plane of cations, by the Pbcm structure. That moves charge the opposite way to the other two routes.", "barrier_meV_per_formula_unit": {"r²SCAN+rVV10": 139.8, "r²SCAN": 151.7, "PBEsol": 140.8, "LDA": 137.8, "HSE06": 168.3}, "polarisation_uC_per_cm2": {"r²SCAN+rVV10": 68.0, "r²SCAN": 70.1, "PBEsol": 68.0, "LDA": 67.5}, "steepest_slope_as_a_field_there_and_back_MV_per_cm": {"r²SCAN+rVV10": [17.1, 15.5], "r²SCAN": [18.0, 16.3], "PBEsol": [17.6], "LDA": [17.7, 15.9]}, "reversed_state's_energy_meV_per_formula_unit": {"r²SCAN+rVV10": 1.4, "r²SCAN": 1.9, "PBEsol": 1.6, "LDA": 1.2}, "r²SCAN+rVV10": {"anions'_mean_travel_against_the_cations_A": 0.697, "effective_charge_of_an_anion_over_that_travel_e": -2.03, "images": {"charge_switched_uC_per_cm2": [0.0, 8.3, 19.2, 32.7, 48.4, 67.4, 85.1, 101.7, 116.3, 127.7, 136.0], "energy_meV_per_formula_unit": [0.0, 9.0, 39.2, 86.6, 125.4, 139.5, 125.9, 87.2, 41.3, 10.4, 1.4], "largest_force_left_eV_per_A": 0.04}}, "top": {"r²SCAN+rVV10": {"a_b_c_A": [5.259, 4.971, 5.0], "volume_per_cation_site_A3": 32.68, "by_element": {"In": {"coordination": 5.9, "bond_A": 2.161, "bader_charge_e": 2.02}, "Hf": {"coordination": 6.4, "bond_A": 2.129, "bader_charge_e": 2.72}, "Zr": {"coordination": 6.2, "bond_A": 2.129, "bader_charge_e": 2.68}, "Ta": {"coordination": 6.0, "bond_A": 2.013, "bader_charge_e": 3.01}, "O": {"coordination": 3.1, "bond_A": 2.101, "bader_charge_e": -1.33}}, "mean_anion_shifts_from_fluorite_A": {"tetragonal_along_a": 0.366, "polar_along_c": 0.619, "antipolar_along_c": 0.618}}, "gap_eV": {"r²SCAN+rVV10": 4.05, "HSE06": 5.1}}}}, "easiest_uniform_route": {"r²SCAN+rVV10": "by the tetragonal structure or with the layers changing roles (within 2 meV)", "PBEsol": "by the tetragonal structure", "HSE06": "with the layers changing roles"}, "lowest_free_path_found": {"search": "PET-MAD relaxed 14 paths, towards 3 reversed states. The one that was kept, by its r²SCAN+rVV10 top, began as the route by the tetragonal structure, taken as a moving front. It has 1 high summit in PET-MAD, of which r²SCAN+rVV10 refined 1.", "barrier_meV_per_formula_unit": {"r²SCAN+rVV10": 48.4, "PBEsol": 44.7}, "r²SCAN+rVV10": {"barrier_eV_per_cell": 1.55, "barrier_over_the_lowest_uniform_one": 0.8, "rows_of_oxygen_at_the_top": {"under a fifth of the way": 0, "on their way": 8, "over four fifths of the way": 0}}, "top": {"r²SCAN+rVV10": {"a_b_c_A": [5.229, 5.068, 5.064], "volume_per_cation_site_A3": 33.55, "by_element": {"In": {"coordination": 5.8, "bond_A": 2.165, "bader_charge_e": 2.02}, "Hf": {"coordination": 6.4, "bond_A": 2.127, "bader_charge_e": 2.74}, "Zr": {"coordination": 6.6, "bond_A": 2.147, "bader_charge_e": 2.7}, "Ta": {"coordination": 5.2, "bond_A": 1.977, "bader_charge_e": 3.02}, "O": {"coordination": 3.1, "bond_A": 2.115, "bader_charge_e": -1.33}}, "mean_anion_shifts_from_fluorite_A": {"tetragonal_along_a": 0.307, "polar_along_c": -0.012, "antipolar_along_c": -0.033}}, "gap_eV": {"r²SCAN+rVV10": 4.21, "HSE06": 5.33}}}, "changes": {"from": "Hf0.5Zr0.5O2, stress-free", "the barrier to uniform reversal by the tetragonal structure, in meV per formula unit": {"r²SCAN+rVV10": -1.7, "r²SCAN": -5.3, "PBEsol": -2.5, "LDA": 1.5, "HSE06": -3.6, "methods_agree_on_the_sign": "too close to tell"}, "the barrier to uniform reversal with the layers changing roles, in meV per formula unit": {"HSE06": -29.1, "methods_agree_on_the_sign": "yes among these, but there is no value in LDA"}, "the barrier to uniform reversal across the cation planes, in meV per formula unit": {"r²SCAN": -10.1, "LDA": -10.5, "HSE06": -13.2, "methods_agree_on_the_sign": "yes"}, "the barrier on the lowest free path found, in meV per formula unit": {"methods_agree_on_the_sign": "yes among these, but there is no value in LDA", "note": "The two paths lead to different reversed states, by different routes, which the methods can rank differently."}, "the polarisation that reverses by the tetragonal structure, in μC/cm²": {"r²SCAN+rVV10": -0.8, "r²SCAN": -1.8, "PBEsol": -1.4, "LDA": -0.8, "methods_agree_on_the_sign": "yes"}, "the polarisation that reverses across the cation planes, in μC/cm²": {"r²SCAN+rVV10": 0.7, "r²SCAN": 1.6, "PBEsol": 1.0, "LDA": 0.8, "methods_agree_on_the_sign": "yes"}}, "r²SCAN+rVV10_structure_at_the_top_by_the_tetragonal_structure": {"cell_A": [[10.505, 0.0, 0.0], [0.0, 10.131, 0.0], [0.0, 0.0, 10.117]], "fractional_positions": {"In": "0.0079 0.9989 0.0193; 0.5001 0.2568 0.2654; 0.5145 0.4932 0.5124; 0.7550 0.7600 0.0097", "Hf": "0.0025 0.0013 0.5141; 0.0019 0.2452 0.7682; 0.0016 0.4990 0.5156; 0.9944 0.7473 0.2627; 0.2573 0.2431 0.5121; 0.2516 0.7453 0.5085; 0.4899 0.2434 0.7591; 0.5002 0.5092 0.0107; 0.5007 0.7529 0.2638; 0.7530 0.0035 0.7715; 0.7531 0.2507 0.0091; 0.7558 0.2435 0.5143", "Zr": "0.9955 0.2430 0.2656; 0.0048 0.4992 0.0150; 0.9950 0.7527 0.7673; 0.2473 0.0032 0.2644; 0.2427 0.9976 0.7632; 0.2575 0.2440 0.0125; 0.2430 0.4986 0.7620; 0.2552 0.7509 0.0204; 0.5044 0.0088 0.0150; 0.5104 0.0031 0.5066; 0.7449 0.0059 0.2563; 0.7546 0.7463 0.5129", "Ta": "0.2420 0.4965 0.2705; 0.4832 0.7464 0.7607; 0.7415 0.5074 0.2539; 0.7525 0.5010 0.7625", "O": "0.1500 0.1317 0.1436; 0.1040 0.1295 0.3911; 0.1496 0.1272 0.6376; 0.1088 0.1297 0.8884; 0.0883 0.3844 0.1585; 0.1597 0.3838 0.3986; 0.0915 0.3810 0.6496; 0.1572 0.3816 0.9022; 0.1586 0.6199 0.1454; 0.0967 0.6242 0.3881; 0.1510 0.6266 0.6360; 0.0951 0.6284 0.8921; 0.1039 0.8716 0.1562; 0.1583 0.8862 0.4088; 0.0878 0.8863 0.6560; 0.1587 0.8760 0.9002; 0.3966 0.1364 0.1359; 0.3543 0.1110 0.3961; 0.3996 0.1096 0.6398; 0.3547 0.1156 0.8883; 0.3325 0.3921 0.1475; 0.3969 0.3687 0.4030; 0.3374 0.3529 0.6623; 0.4145 0.3627 0.9069; 0.4075 0.6372 0.1344; 0.3393 0.6191 0.3779; 0.4049 0.6142 0.6449; 0.3442 0.6180 0.8916; 0.3504 0.8828 0.1425; 0.4075 0.8593 0.4049; 0.3339 0.8500 0.6587; 0.4099 0.8627 0.8938; 0.6497 0.1325 0.1330; 0.6089 0.1376 0.3926; 0.6510 0.1106 0.6366; 0.6041 0.1498 0.8921; 0.5923 0.4004 0.1529; 0.6760 0.3891 0.3931; 0.6025 0.3644 0.6503; 0.6670 0.4078 0.9036; 0.6550 0.6345 0.1410; 0.6028 0.6334 0.3871; 0.6610 0.6140 0.6462; 0.5856 0.6444 0.8833; 0.5918 0.8922 0.1579; 0.6609 0.8872 0.4037; 0.5817 0.8562 0.6478; 0.6515 0.9026 0.9048; 0.8930 0.1276 0.1377; 0.8542 0.1068 0.3948; 0.9020 0.1297 0.6383; 0.8512 0.1332 0.8833; 0.8345 0.3737 0.1568; 0.9163 0.3487 0.4158; 0.8419 0.3774 0.6544; 0.9085 0.3691 0.9006; 0.9017 0.6123 0.1472; 0.8439 0.6029 0.3885; 0.9023 0.6233 0.6382; 0.8438 0.6178 0.8821; 0.8486 0.8646 0.1630; 0.9144 0.8482 0.4141; 0.8369 0.8717 0.6496; 0.9014 0.8761 0.8942"}}, "notes_on_the_results": {"doubts": ["In LDA the band with the layers changing roles settled on another way than in r²SCAN+rVV10, so its top (58.9 meV per formula unit) isn't counted as this route's barrier.", "In LDA no saddle was found near the free path's top, so it has no value there."]}, "run_times": ["tighter r²SCAN+rVV10 relaxations of the phases in our DFT code, 14 runs (96 atoms): 72 to 156 s each on 8 vCPUs (Intel Xeon).", "one route's r²SCAN+rVV10 relaxations and elastic bands in our DFT code, with starts and steps from PET-MAD, 4 runs (96 atoms): 458 to 1,507 s each on 8 vCPUs (AMD EPYC).", "a search for paths with PET-MAD, and its r²SCAN+rVV10 saddles in our DFT code, 2 runs (96 atoms): 1,056 to 1,489 s each on 16 vCPUs (AMD EPYC).", "r²SCAN+rVV10 single points in our DFT code, with a search for lower electronic states and Bader charges (96 atoms): 1,109 s on 16 vCPUs (Intel Xeon 6975P-C).", "the phases, bands and saddle relaxed again in r²SCAN, in our DFT code, with steps from PET-MAD (96 atoms): 6,582 s on 8 vCPUs (Intel Xeon).", "tighter r²SCAN relaxations of the phases in our DFT code (96 atoms): 538 s on 8 vCPUs (AMD EPYC).", "r²SCAN single points in our DFT code, with a search for lower electronic states (96 atoms): 861 s on 16 vCPUs (Intel Xeon).", "the phases, bands and saddle relaxed again in PBEsol, in our DFT code, with steps from PET-MAD (96 atoms): 1,370 s on 8 vCPUs (Intel Xeon).", "tighter PBEsol relaxations of the phases in our DFT code (96 atoms): 431 s on 8 vCPUs (AMD EPYC).", "PBEsol single points in our DFT code, with a search for lower electronic states (96 atoms): 94 s on 16 vCPUs (AMD EPYC).", "the phases, bands and saddle relaxed again in LDA, in our DFT code, with steps from PET-MAD (96 atoms): 7,696 s on 8 vCPUs (Intel Xeon).", "tighter LDA relaxations of the phases in our DFT code (96 atoms): 361 s on 8 vCPUs (AMD EPYC).", "LDA single points in our DFT code, with a search for lower electronic states (96 atoms): 388 s on 16 vCPUs (Intel Xeon).", "HSE06 single points in our DFT code, with a search for lower electronic states (96 atoms): 4,299 s on 16 vCPUs (Intel Xeon).", "r²SCAN+rVV10 single points in our DFT code, with a search for lower electronic states and Berry phases (96 atoms): 860 s on 16 vCPUs (AMD EPYC).", "r²SCAN single points in our DFT code, with a search for lower electronic states and Berry phases (96 atoms): 2,386 s on 16 vCPUs (Intel Xeon).", "PBEsol single points in our DFT code, with a search for lower electronic states and Berry phases (96 atoms): 715 s on 16 vCPUs (Intel Xeon).", "LDA single points in our DFT code, with a search for lower electronic states and Berry phases (96 atoms): 762 s on 16 vCPUs (Intel Xeon).", "r²SCAN+rVV10 single points in our DFT code, with a search for lower electronic states, 2 runs (96 atoms): 125 to 149 s each on 16 vCPUs (AMD EPYC, Intel Xeon).", "HSE06 single points in our DFT code, with a search for lower electronic states (96 atoms): 107 s on one H100."]}